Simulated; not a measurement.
{"film": "amorphous In–Ga–Zn oxide (In:Ga:Zn = 10:1:1)", "defect": "one added H", "method": "Plane-wave PAW DFT in VASP 6.6.1, with the potentials In_d, Ga_d_GW, Zn, O and H, at 450 eV, in a periodic amorphous cell of about 72 metal atoms, made self-consistent at the one k-point (¼, ¼, ¼). Each run begins with a rough one in PBEsol, which in a charged cell gives a BRMIX warning, as it starts from neutral atoms. Every run is a single point at a structure that r²SCAN relaxed in our DFT code, in a cell that a learned potential had quenched. A defect's structure is a minimum from a search about one site. It needn't be the lowest there, nor its charge the stable one. The cell has one defect for about 100 O, and a uniform background cancels any charge. Its O are matched to the perfect film's by the least movement, which also names any vacant site, and a distance from the defect is from the nearest of that site and its H. r²SCAN and LAK are meta-GGAs, and HSE06 is a screened hybrid. A shift is a core electron's binding energy, as XPS sees it, less its element's mean in the perfect cell. An initial-state shift has no hole, and is that of the depth of r²SCAN's 1s level, for the metals too. A shift with the hole comes from the cost in total energy of taking an electron from one atom's O 1s, In 3d, Ga 2p or Zn 2p shell and out of the cell, while the valence electrons relax, without spin, and the atoms and the other core electrons are held. That cost less the 1s level's depth is set against its mean over eight O, or two atoms of that metal, drawn at random from the perfect cell, and the difference is added to the initial-state shift. A defect's cell is aligned with the perfect one on the levels of the half of the atoms that lie furthest from the defect. The atoms described are any hydroxyl's O, the nearest metal to any H on metal and, where electrons are trapped, the nearby metal or pair of metals whose spheres gain most s electrons in r²SCAN. Beside an H, those must also match the metals that hold the electrons in our DFT code. If that leaves no O or no metal, the most changed one is added, which is that within 4 Å whose 1s level the defect moves most, up or down. In, Ga and Zn count as bonded to O within 2.65, 2.35 and 2.5 Å, and to H within 2.45, 2.2 and 2.25, and H to O within 1.3.", "film's_making": "The film is modelled by 7 cubic, periodic and stoichiometric cells of 177 atoms, with no surface and no hydrogen of their own. A learned potential cooled each from a melt, at 30 K/ps from 1,900 to 700 K, at no pressure. Most compositions were cooled more slowly, but those like this one then tend to crystallise. 1 more of this film's cells was dropped for beginning to crystallise. r²SCAN relaxed the cells to zero pressure, though a cube keeps a shear stress of about 1 GPa, and aged them: it put a vacancy (neutral, and +2) or a proton at each O, or a hydride beside each metal atom, relaxed, undid that and relaxed again, and kept any form that was over 0.04 eV lower with no O–O or metal–metal bond. A wider search can still find lower ones. A sputtered or ALD film isn't made so, and its structure may differ.", "known_errors": "An initial-state shift can have the wrong sign beside a defect: in our first 450 or so defects, r²SCAN's hole added 0.4 to 1.0 eV at a hydroxyl, and took 0.3 to 1.0 eV from a metal with trapped electrons, 0.2 ± 0.1 from a hydride's metal and 0.1 ± 0.2 from an O beside a vacancy. Beside a charged defect that was alone, with no free carriers, the shifts would be roughly 0.2 eV higher for each positive charge and lower for each negative one, which can be 100% of them, and that isn't added. The few drawn atoms leave the zero of the shifts with a hole unsure by about 0.04 eV, or 8% of a shift of 0.5 eV. In five defects' cells, a cutoff of 600 eV or four k-points moved r²SCAN's shifts by at most 0.01 eV, or 2% of their mean size. Between gases, such shifts were within about 5% of those of PySCF with all electrons, though each metal had only two or three gases. No larger cell was tried, and no second code has repeated a film.", "lab_check": "Against hydroxyls' measured O 1s shifts in eight crystalline hydroxides and oxyhydroxides, r²SCAN's were 14% (0.16 eV) off on average, mostly too small, which passes our bar of 25%. LAK's and HSE06's were 12% off. In amorphous InGaZnO₄, ZnGa₂O₄ and ZnAl₂O₄, seven separations of O 1s from a metal's line, less the same in that metal's own oxide, were 92% (0.23 eV) off in r²SCAN, which misses that bar, though the sources themselves scatter by 0.1 to 0.3 eV. The shifts of metal–metal bonds in GaSe and InSe had the right sign and were 33% too small, but are too few for a test. No shift at a vacancy or a hydride was checked.", "series": "XPS shifts: added H atoms in amorphous In–Ga–Zn oxide (In:Ga:Zn = 10:1:1)", "cell": {"name": "cell 4, site 130", "atoms_with_no_defect": "In60 Ga6 Zn6 O105", "side_Å": 13.36, "film's_density_g/cm³": 6.57}, "charge": "−1", "hydrogen_is": "H on metal", "atoms_within_4_Å_of_the_defect_or_described_below,_by_their_numbers_in_this_cell,_xyz_in_Å": "H 177: 0.00 0.00 0.00; In 20: -1.07 -1.55 -0.61; In 27: 0.29 -0.03 1.99; O 152: -1.42 -1.31 1.48; O 173: 1.29 1.70 1.27; In 5: 0.31 0.59 -2.43; O 134: -1.73 0.18 -1.86; O 127: 0.60 -1.56 -1.97; O 130: 1.87 -1.54 1.26; O 78: 2.28 0.71 -1.33; In 13: 2.50 -1.38 -0.80; O 144: -0.20 2.46 -1.64; Zn 70: -2.12 1.96 -1.01; O 113: -1.56 1.02 2.65; In 18: 0.37 3.23 0.33; Ga 62: -2.93 -0.27 1.73; O 136: -3.28 1.01 0.43; In 29: 3.21 1.29 0.60; O 142: -0.52 -3.48 0.44; O 125: -1.75 3.47 0.23; O 171: -2.57 -2.60 -1.62", "about_this_form": ["This form came from a search for H on metal, which usually isn't the lowest at this charge: in r²SCAN a hydroxyl beside a metal–metal bond is often lower."], "atoms": [{"line": "O 1s of atom 152", "is": "the most changed O within 4 Å", "neighbours_(and_how_many_O_each_metal_has)": "Ga at 1.85 Å (5 O), In at 2.13 Å (5 O), In at 2.20 Å (5 O), In at 2.21 Å (6 O)", "from_the_defect_Å": 2.43, "in_the_perfect_film": "Ga at 1.87 Å (5 O), In at 2.06 Å (5 O), In at 2.10 Å (5 O), In at 2.49 Å (6 O)", "moved_from_there_Å": 0.37, "initial-state_shift_in_r²SCAN_eV": -0.2, "of_which_the_change_from_the_perfect_film_eV": -0.42, "shift_with_the_hole_eV": {"r²SCAN": -0.05, "LAK": -0.08, "HSE06": -0.05}}, {"line": "In 3d of atom 20", "is": "the nearest metal to an H on metal", "neighbours": "O at 2.09, 2.13, 2.15, 2.23 and 2.27 Å; H at 1.98 Å; nearest metal In at 3.12 Å", "from_the_defect_Å": 1.98, "in_the_perfect_film": "O at 2.04, 2.06, 2.10, 2.17 and 2.22 Å; nearest metal In at 3.18 Å", "moved_from_there_Å": 0.17, "initial-state_shift_in_r²SCAN_eV": -0.26, "of_which_the_change_from_the_perfect_film_eV": -0.04, "shift_with_the_hole_eV": {"r²SCAN": -0.38, "LAK": -0.4, "HSE06": -0.42}}], "other_atoms_within_4_Å": {"columns": "the atom (and its neighbours), its distance from the defect in Å, its initial-state shift in r²SCAN, and the change in that from the perfect film, in eV", "rows": ["In 27 (5 O and 1 H, was 5 O) 2.01 0.04 -0.07", "O 173 (In3) 2.48 -0.32 -0.34", "In 5 (5 O, was 6 O) 2.52 0.07 -0.11", "O 134 (In3Zn) 2.55 -0.30 -0.25", "O 127 (In3Zn) 2.59 0.08 -0.28", "O 130 (In2Ga) 2.73 -0.06 -0.11", "O 78 (In4) 2.73 -0.43 -0.03", "In 13 (6 O) 2.96 -0.18 -0.04", "O 144 (In3Zn) 2.97 -0.52 0.00", "Zn 70 (5 O) 3.06 -0.20 0.01", "O 113 (In3Ga) 3.24 -0.26 -0.05", "In 18 (5 O) 3.27 0.29 -0.06", "Ga 62 (5 O) 3.41 -0.08 -0.13", "O 136 (InGaZn) 3.46 -0.12 -0.01", "In 29 (5 O) 3.51 -0.41 -0.14", "O 142 (In3) 3.55 -0.49 -0.26", "O 125 (In2Zn2) 3.89 0.20 0.02", "O 171 (In4) 4.00 -0.32 -0.01"]}, "initial-state_shifts_in_r²SCAN_of_the_cell's_105_O": {"mean_change_from_the_perfect_film_of_the_12_within_4_Å_eV": -0.15, "greatest_eV": {"here": 0.83, "at_the_same_sites_in_the_perfect_film": 0.85}, "number_over_+0.8_eV": {"here": 1, "at_the_same_sites_in_the_perfect_film": 1}}, "rough_addition_to_the_shifts_beside_the_defect_if_it_were_alone,_with_no_background_or_free_carriers,_as_a_point_charge_in_the_film's_calculated_static_permittivity_eV": -0.17, "mean_seconds_for_one_hole_on_16_vCPUs,_with_the_last_two_starting_from_r²SCAN's_orbitals": {"the start in PBEsol": 248, "r²SCAN": 400, "LAK": 473, "HSE06": 2724}, "run_times": ["r²SCAN ground state, with core levels and field gradients, in VASP, 2 runs (177 to 178 atoms): 661 to 977 s each on 16 vCPUs (AMD EPYC, Intel Xeon).", "single points with a core hole in r²SCAN, then LAK, then HSE06, in VASP, 2 runs (178 atoms): 3,446 to 4,250 s each on 16 vCPUs (AMD EPYC, Intel Xeon).", "LAK ground state, with core levels and field gradients, in VASP (178 atoms): 1,342 s on 16 vCPUs (AMD EPYC).", "HSE06 ground state, with core levels and field gradients, in VASP (178 atoms): 3,905 s on 16 vCPUs (AMD EPYC)."]}